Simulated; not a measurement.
{"formula": "Ni2RhPt8", "space_group": "P-1", "property": "magnetic ground state among collinear orders", "method": {"name": "r²SCAN", "program": "dft", "known_error": "On metals of V to Ni other than oxides and halides in our tests, it told rightly whether a magnet has a net moment or is an antiferromagnet in 82 of 96, made strong magnets' net moments 14% too large on average, and gave moments to 13 of 22 that have no magnetic order. Its competing phases and elements may have used any of our builds. Put on one zero, their energies agreed within 0.13 meV per atom in nine of ten, but about one magnetic run in fifty ended in another state."}, "notes": ["The moments are spins alone, and a site's is that within a sphere whose radius is about 0.4 of its atom's shortest bond.", "A label such as Pt1 counts that element's sites, in the structure's order.", "The values with spin–orbit coupling rest on a further run, with no atom moved and the spins started along c. All the others leave it out.", "Moments that are too large can reverse the polarisation's sign, as they do in iron.", "In our tests r²SCAN made most magnetic metals' net moments too large, a few by over half. A weak moment can be several times too large, and even a large one may not be real.", "The magnetic orders were compared without spin–orbit coupling, which is strong on Rh, and can change which is lowest."], "caution": "Some of these results are doubtful; see the notes after them.", "structure": {"cell": {"a": 4.74, "b": 6.121, "c": 6.122, "alpha": 107.25, "beta": 104.58, "gamma": 97.84}, "sites": [["Ni", "2i", 0.0906, 0.8181, 0.3643], ["Rh", "1a", 0, 0, 0], ["Pt", "2i", 0.1792, 0.6311, 0.7223], ["Pt", "2i", 0.2696, 0.4516, 0.0905], ["Pt", "2i", 0.3503, 0.2573, 0.4519], ["Pt", "2i", 0.4563, 0.0899, 0.8146]], "relaxed_in": "r²SCAN", "starting_structure": "a calculated one from the Alexandria database"}, "values": {"magnetic_order": "ferromagnetic", "kind_of_order_is_decided_in_this_method": true, "net_moment_μB_per_formula_unit": 5.46, "magnetisation_T": 0.4, "site_moments_μB": {"Ni": 1.14, "Rh": 0.86, "Pt1": 0.33, "Pt2": 0.27, "Pt3": 0.34, "Pt4": 0.34}, "spin_polarisation_at_fermi_level_percent": -17, "with_spin_orbit": {"sizes_of_spin_moments_μB": {"Ni": 1.09, "Rh": 0.73, "Pt": 0.26}, "net_spin_moment_μB_per_formula_unit": 4.79}, "without_it_on_the_same_k_points": {"sizes_of_spin_moments_μB": {"Ni": 1.13, "Rh": 0.83, "Pt": 0.31}, "net_spin_moment_μB_per_formula_unit": 5.36}, "list_of_orders": [{"order": "parallel spins", "energy_meV_per_magnetic_atom": 0}, {"order": "spins opposed in none of the Ni–Ni pairs at 2.74 Å, none at 3.87 Å and all at 4.72 Å (0.6 μB on Rh)", "energy_meV_per_magnetic_atom": 24}, {"order": "spins opposed in none of the Ni–Ni pairs at 2.74 Å, all at 3.87 Å and none at 4.72 Å (0.4 μB on Rh)", "energy_meV_per_magnetic_atom": 27}, {"order": "spins opposed in all of the Ni–Ni pairs at 2.74 Å, all at 3.87 Å and all at 4.72 Å (0.4 μB on Rh)", "energy_meV_per_magnetic_atom": 35}]}, "ground_state": {"method": "r²SCAN", "program": "dft", "energy_above_hull_meV_per_atom": 27}, "notes_on_the_results": {"notes": ["By their coarse meshes of k-points, the list's energies can be several meV off.", "The polarisation is averaged over about 0.1 eV, and is negative since it favours the minority spin.", "This is the lowest state found from 18 collinear starts. The list's distances and energies, per Ni or Rh atom, are from rougher runs with fewer k-points, on the structure relaxed from parallel spins. With the two compared states relaxed and with the full k-points, the best other state lies 23 meV per Ni or Rh atom higher. The list leaves out further states, from +37 up."]}}